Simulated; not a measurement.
{"material": "amorphous SiO₂/largely crystalline HfO₂ with an oxide layer of 75% Al and 25% Sc", "family": "dipole layers between amorphous silica and largely crystalline hafnia", "design": {"dopant": "Sc", "codopant": "Al", "share": 75}, "added_cations_1e14_per_cm2": {"Al": 5.44, "Sc": 1.81}, "method": "Learned potentials made this structure. NEP89 quenched the two films, and PET-MAD relaxed them, and then, with every mass set to 25 u, melted the middle of the stack at 5000 K, held it at 3200 K for 4.5 ps, cooled it to 1400 K in 9 ps and then to 100 K, and relaxed it. r²SCAN at 500 eV (PAW, Γ point, dipole correction) then relaxed it for up to 12 steps, towards 0.12 eV/Å. Atoms tagged 0 stayed where the potentials put them, and those tagged 2 moved as one body. The undoped stacks' and crystalline oxides' values were calculated beforehand in the DFT code, with the same PAW files. A threshold shift is the vacuum step of a blank, which is the same stack with a layer of HfO₂, less this stack's.", "check_against_measurements": "This method missed its check: for six elements, differences between mean shifts were 0.32 V off, where 0.25 was allowed and predicting no change gives 0.44. That supports a large change's direction, and not its size. The other quantities are unchecked. Measured with Al alone, in other stacks: +40 mV for each 10¹⁴/cm² (Suarez-Segovia et al., IEEE Electron Device Letters), and +0.12 V for 0.56 nm of its oxide (Zheng et al., IEEE Transactions on Electron Devices, 2022). Measured with Sc alone, in other stacks: −0.05 V for a whole film of its oxide, with fixed charge taken out (Adachi et al., ECS Transactions 11(4), 157, 2007).", "limits": "There is no silicon channel, gate metal or fixed charge, and the layer was put at the interface by hand. The potentials have no explicit long-range electrostatics. PET-MAD's energies favour large dipoles more than r²SCAN's do, so it probably exaggerates differences between layers. The slab's free faces can set its gap. The melt's height is fixed by an assumed volume for each oxide, which the added thickness mostly repeats.", "note": "This is one small glass. Its step scatters from glass to glass by 0.6 to 1.2 V, depending on the layer, so only the mean of many is a prediction. A state's shares are as the DFT code divides it among the atoms, and another division would give other shares.", "zero_of_the_shifts": "The blank only adds HfO₂ to HfO₂, which should shift nothing, yet its vacuum step lies 0.26 ± 0.05 V from that of the stack with no layer, for an unknown cause. So the zero of these shifts is unsure by about that much, and those from the blank were mostly more negative than the measured ones.", "threshold_shift_of_all_cells_V": {"mean": 0.098, "standard_error": 0.076, "cells": 128, "mean_from_the_stack_with_no_layer": 0.363}, "r2SCAN": {"vacuum_step_hafnia_less_silica_eV": -1.816, "slab_gap_eV": 4.001, "highest_filled_state_shares": {"Si": 0.01, "O": 0.95, "Hf": 0.05, "Al": 0.0, "Sc": 0.0}, "lowest_empty_state_shares": {"Si": 0.0, "O": 0.39, "Hf": 0.57, "Al": 0.01, "Sc": 0.03}, "threshold_shift_V": 0.336, "largest_force_left_eV_per_angstrom": 0.27, "dopants": {"Al": {"effective_coordination_number": 4.23, "oxygen_bond_angstrom": 1.804, "share_of_its_oxygens_on_Si": 0.18, "share_of_its_oxygens_on_Hf": 0.77}, "Sc": {"effective_coordination_number": 4.87, "oxygen_bond_angstrom": 2.071, "share_of_its_oxygens_on_Si": 0.11, "share_of_its_oxygens_on_Hf": 0.78}}, "Si_O_Si_bridges": 43, "oxygens_on_one_Si": 10, "O_O_bonds": 0}, "structure_from_the_learned_potentials": {"cell_angstrom": [10.5, 10.5, 29.0], "elements": "Si O Si O O O O O O Si O O Si O O O Si O O O Si O O O Si O O O O O Si O Si Si Si Si Si Si O O O O O Si Si O O O Si O O Si O Si Si O O Si O Si O O O O Si O O O O O Si O O Hf O O O O O O O O Hf Hf O Hf O O Hf O O O O O O O O O Hf Hf Hf Hf Hf Hf Hf O Hf O O O O O Hf Hf Hf Hf O O O Hf O O O Hf O O O Hf O O O O O Hf Hf O O O O Hf O Hf O O Al Sc O Al O O O O O Al O Al O O O O Sc Al O Al", "tags": "00101001100001000111111100000101000011100011011011010110011001000110111021122122111211212121211222121211122111121121221122221122221212211212122111111111111111111111", "positions_angstrom": [[4.132, 8.754, 6.199], [2.688, 8.373, 5.497], [8.622, 10.212, 13.07], [7.721, 10.191, 6.56], [7.905, 8.805, 12.563], [3.812, 10.216, 6.807], [1.936, 1.716, 6.317], [4.112, 2.593, 10.548], [5.644, 8.588, 15.263], [5.612, 3.394, 6.911], [0.353, 2.418, 8.407], [10.269, 0.332, 6.913], [8.254, 7.881, 8.734], [9.478, 2.762, 10.547], [8.756, 3.938, 8.169], [3.432, 5.638, 8.617], [9.342, 2.672, 9.001], [1.798, 1.204, 11.004], [0.296, 4.632, 11.816], [6.747, 2.479, 10.776], [3.391, 9.033, 11.178], [5.536, 4.836, 10.783], [8.555, 3.464, 12.726], [1.451, 6.437, 10.395], [0.407, 1.832, 6.869], [3.043, 1.366, 8.587], [9.001, 9.326, 8.717], [4.945, 4.82, 6.488], [0.233, 7.231, 5.818], [1.403, 6.398, 13.238], [9.237, 6.753, 6.257], [3.505, 7.911, 10.017], [8.638, 3.799, 6.542], [2.546, 6.866, 9.242], [3.883, 5.871, 7.062], [1.753, 7.31, 6.344], [0.649, 6.216, 11.795], [7.248, 2.562, 12.334], [4.002, 10.424, 10.594], [9.83, 2.774, 6.042], [2.514, 5.866, 6.167], [5.71, 3.415, 8.515], [10.401, 3.93, 14.837], [1.073, 0.151, 12.082], [7.04, 8.724, 6.341], [4.737, 5.921, 13.186], [7.614, 1.028, 12.827], [8.46, 1.379, 8.523], [5.502, 3.337, 10.125], [4.969, 0.81, 15.444], [4.424, 7.41, 7.087], [8.17, 7.38, 11.801], [5.634, 8.903, 5.537], [5.889, 5.173, 12.352], [9.959, 3.29, 11.969], [9.16, 6.843, 7.88], [8.917, 5.226, 5.829], [3.215, 1.283, 10.188], [7.857, 7.438, 10.213], [3.354, 1.25, 7.018], [6.888, 8.104, 7.863], [9.753, 7.031, 11.906], [7.098, 3.296, 6.246], [4.581, 2.198, 6.507], [8.854, 0.055, 7.673], [1.573, 0.315, 13.666], [7.33, 2.094, 16.063], [1.863, 7.658, 7.964], [7.209, 6.206, 12.431], [4.219, 8.604, 12.485], [5.682, 2.155, 15.912], [8.114, 7.74, 5.594], [9.317, 1.601, 23.449], [4.215, 3.111, 19.261], [0.488, 6.893, 17.913], [6.508, 1.599, 23.499], [9.318, 5.104, 23.446], [5.447, 8.518, 19.677], [1.578, 3.35, 21.687], [4.073, 8.6, 23.45], [6.063, 10.075, 17.803], [1.883, 5.651, 15.996], [4.382, 10.297, 19.419], [0.112, 10.348, 23.075], [8.252, 5.465, 19.637], [1.612, 5.183, 18.115], [4.068, 1.606, 23.445], [3.101, 9.034, 15.266], [7.945, 1.601, 21.976], [5.532, 4.796, 19.182], [4.109, 6.849, 21.49], [5.134, 3.43, 15.164], [9.324, 8.602, 23.449], [5.335, 2.404, 17.522], [2.869, 8.735, 19.864], [4.065, 5.104, 23.45], [6.507, 5.099, 23.5], [4.103, 3.357, 21.49], [3.729, 4.617, 15.757], [5.362, 6.85, 23.076], [4.221, 7.663, 14.188], [2.696, 5.102, 21.974], [1.864, 8.497, 18.076], [9.705, 6.974, 19.459], [4.524, 6.65, 19.411], [6.828, 3.351, 21.686], [0.115, 6.85, 23.071], [3.006, 5.003, 19.826], [8.27, 1.5, 19.894], [0.303, 5.148, 19.767], [5.624, 1.477, 19.695], [9.354, 3.349, 21.492], [1.236, 2.358, 14.467], [9.695, 3.439, 19.387], [7.945, 5.101, 21.975], [7.066, 1.432, 18.226], [9.357, 10.349, 21.492], [1.258, 5.101, 23.497], [7.67, 5.256, 16.572], [9.827, 0.153, 19.473], [1.258, 1.6, 23.503], [6.514, 8.602, 23.501], [6.831, 10.35, 21.683], [5.357, 3.351, 23.073], [4.775, 6.276, 15.754], [6.29, 6.872, 18.085], [6.833, 6.852, 21.689], [5.365, 10.349, 23.074], [1.581, 10.351, 21.687], [4.108, 10.347, 21.492], [8.216, 8.52, 19.741], [9.358, 6.852, 21.489], [7.947, 3.375, 18.237], [2.7, 8.602, 21.976], [2.694, 1.601, 21.976], [3.078, 1.527, 19.802], [0.299, 8.881, 19.361], [1.584, 6.852, 21.681], [9.002, 10.072, 14.648], [0.108, 3.349, 23.076], [3.17, 3.872, 17.544], [7.949, 8.601, 21.977], [1.264, 8.599, 23.498], [3.456, 9.838, 17.615], [9.225, 9.581, 16.335], [8.829, 3.679, 16.259], [0.3, 2.166, 12.722], [6.906, 8.565, 18.513], [2.476, 3.887, 14.252], [0.317, 1.799, 19.402], [6.178, 3.652, 12.944], [10.454, 3.933, 17.541], [8.859, 0.264, 17.677], [7.086, 5.075, 18.336], [0.547, 9.294, 16.459], [1.167, 5.182, 14.487], [8.088, 8.317, 16.944], [1.593, 1.255, 15.993], [9.966, 10.325, 12.113], [1.814, 9.25, 11.595], [6.712, 6.997, 16.107], [1.695, 10.123, 15.345], [3.087, 6.852, 18.039], [4.647, 9.803, 16.22]]}, "structure_after_r2SCAN": {"cell_angstrom": [10.5, 10.5, 29.0], "elements": "Si O Si O O O O O O Si O O Si O O O Si O O O Si O O O Si O O O O O Si O Si Si Si Si Si Si O O O O O Si Si O O O Si O O Si O Si Si O O Si O Si O O O O Si O O O O O Si O O Hf O O O O O O O O Hf Hf O Hf O O Hf O O O O O O O O O Hf Hf Hf Hf Hf Hf Hf O Hf O O O O O Hf Hf Hf Hf O O O Hf O O O Hf O O O Hf O O O O O Hf Hf O O O O Hf O Hf O O Al Sc O Al O O O O O Al O Al O O O O Sc Al O Al", "tags": "00101001100001000111111100000101000011100011011011010110011001000110111021122122111211212121211222121211122111121121221122221122221212211212122111111111111111111111", "positions_angstrom": [[4.132, 8.754, 6.199], [2.688, 8.373, 5.497], [8.862, 10.282, 13.003], [7.721, 10.191, 6.56], [8.1, 8.852, 12.583], [3.812, 10.216, 6.807], [1.936, 1.716, 6.317], [4.213, 2.567, 10.567], [6.279, 8.947, 15.152], [5.612, 3.394, 6.911], [0.353, 2.418, 8.407], [10.269, 0.332, 6.913], [8.254, 7.881, 8.734], [9.545, 2.726, 10.556], [8.756, 3.938, 8.169], [3.432, 5.638, 8.617], [9.342, 2.672, 9.001], [1.924, 1.201, 10.99], [0.429, 4.61, 11.714], [6.868, 2.552, 10.696], [3.601, 8.984, 11.125], [5.561, 4.885, 10.782], [8.625, 3.584, 12.675], [1.402, 6.486, 10.315], [0.407, 1.832, 6.869], [3.043, 1.366, 8.587], [9.001, 9.326, 8.717], [4.945, 4.82, 6.488], [0.233, 7.231, 5.818], [1.576, 6.476, 13.065], [9.237, 6.753, 6.257], [3.6, 7.841, 9.993], [8.638, 3.799, 6.542], [2.546, 6.866, 9.242], [3.883, 5.871, 7.062], [1.753, 7.31, 6.344], [0.702, 6.204, 11.74], [7.379, 2.603, 12.251], [4.135, 10.398, 10.513], [9.83, 2.774, 6.042], [2.514, 5.866, 6.167], [5.71, 3.415, 8.515], [11.023, 4.147, 14.7], [1.3, 0.072, 12.014], [7.04, 8.724, 6.341], [4.81, 5.856, 13.316], [7.838, 1.078, 12.708], [8.46, 1.379, 8.523], [5.562, 3.373, 10.12], [5.736, 1.234, 15.258], [4.424, 7.41, 7.087], [8.234, 7.41, 11.805], [5.634, 8.903, 5.537], [5.945, 5.186, 12.353], [10.047, 3.313, 11.958], [9.16, 6.843, 7.88], [8.917, 5.226, 5.829], [3.33, 1.265, 10.158], [7.882, 7.466, 10.23], [3.354, 1.25, 7.018], [6.888, 8.104, 7.863], [9.778, 6.951, 11.922], [7.098, 3.296, 6.246], [4.581, 2.198, 6.507], [8.854, 0.055, 7.673], [1.917, 0.394, 13.509], [8.138, 2.378, 15.965], [1.863, 7.658, 7.964], [7.2, 6.3, 12.461], [4.523, 8.577, 12.376], [6.503, 2.524, 15.819], [8.114, 7.74, 5.594], [10.187, 1.942, 23.26], [5.002, 3.495, 19.036], [1.328, 7.223, 17.699], [7.378, 1.94, 23.31], [10.188, 5.444, 23.257], [6.284, 8.882, 19.502], [2.448, 3.691, 21.498], [4.943, 8.941, 23.261], [6.85, 10.403, 17.58], [2.668, 5.972, 15.714], [5.205, 10.664, 19.238], [0.982, 10.689, 22.886], [9.095, 5.819, 19.446], [2.45, 5.508, 17.87], [4.938, 1.947, 23.256], [3.6, 9.21, 15.171], [8.815, 1.942, 21.787], [6.351, 5.123, 19.031], [4.979, 7.19, 21.301], [6.155, 3.948, 15.236], [10.194, 8.943, 23.26], [6.112, 2.662, 17.416], [3.726, 9.019, 19.652], [4.935, 5.444, 23.261], [7.377, 5.44, 23.311], [4.973, 3.698, 21.301], [4.471, 4.904, 15.347], [6.232, 7.191, 22.887], [4.788, 7.968, 14.22], [3.566, 5.442, 21.785], [2.696, 8.828, 17.853], [10.569, 7.3, 19.269], [5.317, 7.018, 19.213], [7.698, 3.692, 21.497], [0.985, 7.191, 22.882], [3.84, 5.338, 19.607], [9.148, 1.849, 19.725], [1.159, 5.485, 19.562], [6.493, 1.757, 19.572], [10.224, 3.69, 21.303], [1.754, 2.528, 14.175], [10.548, 3.762, 19.196], [8.815, 5.442, 21.786], [7.897, 1.759, 18.111], [10.227, 10.69, 21.303], [2.128, 5.442, 23.308], [8.45, 5.61, 16.435], [10.663, 0.463, 19.278], [2.128, 1.94, 23.314], [7.384, 8.943, 23.312], [7.701, 10.69, 21.494], [6.227, 3.692, 22.884], [5.54, 6.586, 15.609], [7.046, 7.19, 17.938], [7.703, 7.193, 21.5], [6.235, 10.69, 22.885], [2.451, 10.692, 21.498], [4.978, 10.688, 21.304], [9.059, 8.866, 19.562], [10.228, 7.193, 21.3], [8.742, 3.712, 18.104], [3.57, 8.942, 21.787], [3.564, 1.942, 21.787], [3.928, 1.878, 19.614], [1.16, 9.202, 19.18], [2.454, 7.193, 21.492], [9.351, 10.219, 14.547], [0.978, 3.69, 22.887], [4.002, 4.235, 17.268], [8.819, 8.942, 21.788], [2.134, 8.94, 23.31], [4.268, 10.211, 17.415], [9.858, 9.859, 16.19], [9.56, 3.998, 16.129], [0.334, 2.235, 12.816], [7.718, 8.874, 18.355], [3.051, 4.016, 14.044], [1.158, 2.109, 19.18], [6.211, 3.612, 12.84], [11.248, 4.285, 17.355], [9.599, 0.551, 17.533], [7.893, 5.417, 18.192], [1.147, 9.588, 16.305], [1.791, 5.351, 14.35], [8.804, 8.583, 16.838], [2.211, 1.526, 15.732], [10.194, 10.319, 12.03], [2.033, 9.185, 11.574], [7.426, 7.297, 15.944], [2.259, 10.36, 15.175], [3.905, 7.194, 17.807], [5.582, 10.255, 16.168]]}, "run_times": ["melt and quench of 2 cells with the learned potential PET-MAD, 64 runs (164 atoms): 2,439 to 7,395 s each on 4 vCPUs (AMD EPYC, Intel Xeon).", "r²SCAN relaxation, 128 runs (164 atoms): 96 to 941 s each on 16 vCPUs (AMD EPYC, Intel Xeon).", "HSE06 single point, 4 runs (164 atoms): 360 to 808 s each on 16 vCPUs (AMD EPYC, Intel Xeon)."]}